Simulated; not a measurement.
{"material": "AlN with Ca on 4.17% of the cation sites and Ti on 4.17% of the cation sites, stress-free", "wanted": "its permittivity, stiffness and piezoelectric constants", "series": ["AlN with 2 X on cation sites and 2 Ti on cation sites, in a cell of 48 formula units, stress-free: the element X changes", "Wurtzites with 2 Ca on cation sites and 2 Ti on cation sites, in a cell of 48 formula units, stress-free: the host changes", "AlN with 2 Ca on cation sites and 2 X on cation sites, in a cell of 48 formula units, stress-free: the element X changes", "AlN with n Ca on cation sites and n Ti on cation sites, in a cell of 48 formula units, stress-free: the number n changes"], "method": "Plane-wave PAW DFT in our DFT code, at 0 K, in a neutral periodic cell of 48 formula units, Al44Ca2Ti2N48, with a smooth cutoff centred at 570 eV (510 in HSE06). Structures were searched with the learned potential PET-MAD, and relaxed on the forces of r²SCAN+rVV10. The cations are in one fixed quasi-random arrangement. The cell's a and c are relaxed, and it keeps its hexagonal shape. Values in r²SCAN, PBEsol, LDA and HSE06 are each relaxed again in that functional, on its own lattice. Gaps are between the last filled and the first empty level on four k-points that include Γ, after a search for lower electronic states. Optical permittivities and Born charges are by perturbation theory, on k-points that our DFT code refines. The ions' harmonic response, the stiffness and the Berry phases are by finite differences on the k-point (¼, ¼, ¼), and in HSE06 on those four points.", "definitions": "Permittivities are relative and at fixed strain, stiffnesses are at fixed field, and piezoelectric constants are the proper ones. All are those of one domain, with no part from moving walls, hopping defects or a change of phase. Axis 3 is c, from a cation to the anion that it bonds along c, and the tensors are averaged about it. d33f = e33/C33 and e31f = e31 − e33·C13/C33 are a clamped film's, kt² = e33²/(e33² + ε₀·ε33·C33), and the sound speed is the longitudinal one at open circuit. The effective polar frequency is that at which one vibration with all the Born charges' strength would give the ions' part of the permittivity. The shifts are means along axis 3, for a field or a strain along it, and linearity is tested only there. Coordinations are Hoppe's effective ones.", "known_errors": ["Mean errors of r²SCAN+rVV10 against measurements at room temperature, with marks that were set beforehand: undoped wurtzites' stiffness, 5% on 15 values (mark 10%); undoped wurtzites' piezoelectric constants, 17% on 6 values (mark 20%); undoped wurtzites' static permittivity, 8% on 5 values (mark 15%); AlScN's stiffness, 5% on 14 values (mark 10%) and 8% on 6 changes with doping (mark 50%); AlScN's piezoelectric constants e, 10% on 11 values (mark 20%) and 22% on 2 changes with doping (mark 50%); AlScN's piezoelectric constants d, 13% on 7 values (mark 30%); d33 in wurtzite alloys other than AlScN, 57% on 4 values (mark 30%), which misses; their gain in d33, 37% on 6 changes with doping (mark 50%); AlN alloys' coupling, 36% on 7 values (mark 30%) and 65% on 2 changes with doping (mark 50%), which misses; AlN alloys' sound speed, 6% on 5 values (mark 7%) and 20% on 3 changes with doping (mark 50%); AlN alloys' static permittivity, 19% on 8 values (mark 20%); wurtzites' optical permittivity, 12% on 11 values (mark 10%) and 37% on 5 changes with doping (mark 50%), which misses.", "For AlN and its alloys alone, the sizes were off by these amounts: static permittivity −35 to +15% (9 values); constants e −13 to +24% (14 values); constants d −22 to +28% (9 values); coupling −4 to +94% (7 values); stiffness −16 to +14% (19 values); optical permittivity −6 to −3% (3 values).", "Most alloys' measured values are films' or resonators', and laboratories differ by up to about half, so that error may not all be the method's. Strained films, GaN's piezoelectric constants and hosts other than AlN, GaN and ZnO weren't checked against measurements.", "Against denser k-meshes, in three alloys, the semilocal permittivities, stiffnesses and e33 moved by 0.2% at most, and the shears' e by under 2%.", "In 8 polar cells VASP, along our DFT code's patterns of shifts, differed on average by 12.6% in the ions' part of ε33, 1.2% in e33 and 0.3% in C33.", "In 12 nitride alloys, the standard deviation between two or three quasi-random arrangements was 0 to 8% in e33, 1 to 12% in d33f and 0 to 5% in ε33."], "phases": {"wurtzite": {"static_permittivity_33": {"r²SCAN+rVV10": 10.05, "r²SCAN": 10.08, "PBEsol": 10.78, "LDA": 10.51, "HSE06": 10.02}, "static_permittivity_11": {"r²SCAN+rVV10": 8.3, "r²SCAN": 8.33, "PBEsol": 8.85, "LDA": 8.64, "HSE06": 8.24}, "optical_permittivity_33": {"r²SCAN+rVV10": 4.65, "r²SCAN": 4.63, "PBEsol": 5.08, "LDA": 4.98, "HSE06": 4.52}, "optical_permittivity_11": {"r²SCAN+rVV10": 4.43, "r²SCAN": 4.42, "PBEsol": 4.82, "LDA": 4.73, "HSE06": 4.32}, "e33_C_per_m2": {"r²SCAN+rVV10": 1.62, "r²SCAN": 1.57, "PBEsol": 1.7, "LDA": 1.77, "HSE06": 1.63}, "e31_C_per_m2": {"r²SCAN+rVV10": -0.58, "r²SCAN": -0.56, "PBEsol": -0.62, "LDA": -0.65, "HSE06": -0.58}, "e15_C_per_m2": {"r²SCAN+rVV10": -0.31, "r²SCAN": -0.29, "PBEsol": -0.33, "LDA": -0.35, "HSE06": -0.31}, "d33_pm_per_V": {"r²SCAN+rVV10": 6.6, "r²SCAN": 6.4, "PBEsol": 7.8, "LDA": 7.9, "HSE06": 6.7}, "d31_pm_per_V": {"r²SCAN+rVV10": -2.6, "r²SCAN": -2.5, "PBEsol": -3.1, "LDA": -3.2, "HSE06": -2.7}, "d15_pm_per_V": {"r²SCAN+rVV10": -2.8, "r²SCAN": -2.6, "PBEsol": -3.3, "LDA": -3.3, "HSE06": -2.7}, "d33f_pm_per_V": {"r²SCAN+rVV10": 4.84, "r²SCAN": 4.69, "PBEsol": 5.53, "LDA": 5.53, "HSE06": 4.9}, "e31f_C_per_m2": {"r²SCAN+rVV10": -1.14, "r²SCAN": -1.09, "PBEsol": -1.25, "LDA": -1.31, "HSE06": -1.15}, "thickness_coupling_kt2_percent": {"r²SCAN+rVV10": 8.1, "r²SCAN": 7.6, "PBEsol": 9.0, "LDA": 9.5, "HSE06": 8.2}, "C33_GPa": {"r²SCAN+rVV10": 335, "r²SCAN": 335, "PBEsol": 307, "LDA": 321, "HSE06": 333}, "C11_GPa": {"r²SCAN+rVV10": 372, "r²SCAN": 371, "PBEsol": 346, "LDA": 362, "HSE06": 372}, "C12_GPa": {"r²SCAN+rVV10": 141, "r²SCAN": 138, "PBEsol": 137, "LDA": 145, "HSE06": 141}, "C13_GPa": {"r²SCAN+rVV10": 115, "r²SCAN": 112, "PBEsol": 113, "LDA": 120, "HSE06": 116}, "C44_GPa": {"r²SCAN+rVV10": 112, "r²SCAN": 113, "PBEsol": 102, "LDA": 106, "HSE06": 113}, "sound_speed_along_c_km_per_s": {"r²SCAN+rVV10": 10.51, "r²SCAN": 10.5, "PBEsol": 10.15, "LDA": 10.28, "HSE06": 10.49}, "gap_eV": {"r²SCAN+rVV10": 3.0, "r²SCAN": 3.0, "PBEsol": 2.64, "LDA": 2.63, "HSE06": 4.19}, "lattice_constants_A": {"r²SCAN+rVV10": [3.141, 4.998], "r²SCAN": [3.145, 5.005], "PBEsol": [3.15, 5.004], "LDA": [3.125, 4.963], "HSE06": [3.142, 4.994]}, "what_explains_them_in_r²SCAN+rVV10": {"c_over_a": 1.591, "mean_u": 0.3833, "least_and_most_buckling_of_a_column_A": [0.38, 0.64], "volume_per_cation_site_A3": 21.36, "density_g_per_cm3": 3.297, "by_element": {"Al": {"coordination": 4.0, "bond_A": 1.894, "bader_charge_e": 2.5, "born_charge_11_33_e": [2.56, 2.72], "shift_against_N_pm_per_MV_per_cm": 0.23, "shift_against_N_pm_per_percent_of_strain": 0.92}, "Ca": {"coordination": 4.0, "bond_A": 2.223, "bader_charge_e": 1.42, "born_charge_11_33_e": [2.17, 2.22], "shift_against_N_pm_per_MV_per_cm": 0.2, "shift_against_N_pm_per_percent_of_strain": 2.48}, "Ti": {"coordination": 4.0, "bond_A": 1.922, "bader_charge_e": 2.05, "born_charge_11_33_e": [3.22, 3.74], "shift_against_N_pm_per_MV_per_cm": 0.27, "shift_against_N_pm_per_percent_of_strain": 1.89}, "N": {"coordination": 3.9, "bond_A": 1.897, "bader_charge_e": -2.43, "born_charge_11_33_e": [-2.57, -2.74]}}, "largest_shear_stress_that_the_held_shape_leaves_GPa": 0.4, "effective_polar_frequency_11_33_per_cm": [653, 589], "ions'_part_of_the_permittivity_33": {"linear": 5.4, "between fields of ±1 MV/cm": 5.4}, "with_the_ions_clamped": {"e33_C_per_m2": -0.47, "C33_GPa": 443}, "ions'_part_of_e33_C_per_m2": {"linear": 2.09, "between strains of ±0.5%": 2.09}}}}, "changes": {"from": "AlN, stress-free", "the wurtzite phase's static permittivity along c": {"r²SCAN+rVV10": 0.9, "r²SCAN": 0.91, "PBEsol": 0.99, "LDA": 0.98, "HSE06": 0.87, "methods_agree_on_the_sign": "yes"}, "the wurtzite phase's e33, in C/m²": {"r²SCAN+rVV10": 0.11, "r²SCAN": 0.11, "PBEsol": 0.11, "LDA": 0.13, "HSE06": 0.1, "methods_agree_on_the_sign": "yes"}, "the wurtzite phase's d33 with its plane clamped, in pm/V": {"r²SCAN+rVV10": 0.92, "r²SCAN": 0.88, "PBEsol": 1.05, "LDA": 1.1, "HSE06": 0.88, "methods_agree_on_the_sign": "yes"}, "the wurtzite phase's thickness coupling kt², in %": {"r²SCAN+rVV10": 1.3, "r²SCAN": 1.2, "PBEsol": 1.4, "LDA": 1.6, "HSE06": 1.1, "methods_agree_on_the_sign": "yes"}, "the wurtzite phase's C33, in GPa": {"r²SCAN+rVV10": -49, "r²SCAN": -49, "PBEsol": -47, "LDA": -50, "HSE06": -48, "methods_agree_on_the_sign": "yes"}}, "r²SCAN+rVV10_structure_of_the_wurtzite_phase": {"cell_A": [[9.424, 0.0, 0.0], [0.0, 10.882, 0.0], [0.0, 0.0, 9.995]], "fractional_positions": {"Al": "0.9989 0.0015 0.0010; 0.1660 0.2508 0.9985; 0.0005 0.1668 0.2500; 0.1619 0.4150 0.2481; 0.9982 0.9989 0.4998; 0.1648 0.2529 0.4999; 0.0000 0.1672 0.7493; 0.1615 0.4170 0.7496; 0.9997 0.4999 0.9987; 0.1650 0.7487 0.0000; 0.0026 0.6650 0.2519; 0.1622 0.9155 0.2477; 0.9936 0.4999 0.5039; 0.1585 0.7515 0.5015; 0.9992 0.6660 0.7499; 0.1628 0.9166 0.7579; 0.3329 0.9994 0.9976; 0.5020 0.2492 0.0060; 0.3315 0.1711 0.2465; 0.5007 0.4134 0.2469; 0.5012 0.2472 0.4966; 0.3336 0.1608 0.7558; 0.3329 0.5002 0.0080; 0.4996 0.7485 0.9960; 0.3295 0.6695 0.2492; 0.5036 0.9184 0.2477; 0.5049 0.7513 0.5018; 0.3281 0.6723 0.7481; 0.5009 0.9158 0.7565; 0.6686 0.0002 0.9999; 0.8331 0.2489 0.9988; 0.6690 0.1649 0.2505; 0.8380 0.4129 0.2509; 0.6706 0.9973 0.5005; 0.8333 0.2476 0.5006; 0.6660 0.1603 0.7478; 0.8356 0.4168 0.7505; 0.6688 0.4993 0.0024; 0.8357 0.7517 0.9970; 0.8352 0.9211 0.2523; 0.6762 0.4996 0.5009; 0.8367 0.7533 0.5016; 0.6725 0.6689 0.7500; 0.8359 0.9177 0.7504", "Ca": "0.3343 0.0036 0.4983; 0.4980 0.4147 0.7466", "Ti": "0.3277 0.5025 0.4889; 0.6682 0.6686 0.2477", "N": "0.9984 0.0025 0.1895; 0.1630 0.2518 0.1872; 0.0005 0.1663 0.4416; 0.1547 0.4188 0.4381; 0.0006 0.0017 0.6920; 0.1680 0.2505 0.6923; 0.0001 0.1672 0.9398; 0.1684 0.4184 0.9411; 0.9989 0.5005 0.1893; 0.1653 0.7476 0.1891; 0.9963 0.6627 0.4421; 0.1422 0.9049 0.4312; 0.9993 0.4994 0.6932; 0.1620 0.7532 0.6925; 0.9992 0.6658 0.9408; 0.1625 0.9147 0.9487; 0.3328 0.0000 0.1947; 0.5039 0.2473 0.1945; 0.3302 0.1967 0.4279; 0.5082 0.4195 0.4448; 0.3307 0.9938 0.7232; 0.4984 0.2215 0.6801; 0.3342 0.1693 0.9473; 0.5003 0.4179 0.9719; 0.3306 0.5010 0.2023; 0.4965 0.7485 0.1876; 0.3326 0.6748 0.4397; 0.5258 0.9040 0.4306; 0.3060 0.5144 0.6733; 0.5010 0.7482 0.6929; 0.3325 0.6651 0.9403; 0.5033 0.9144 0.9474; 0.6699 0.0002 0.1886; 0.8340 0.2493 0.1900; 0.6694 0.1640 0.4397; 0.8353 0.4127 0.4394; 0.6689 0.9941 0.6923; 0.8321 0.2495 0.6916; 0.6666 0.1662 0.9402; 0.8334 0.4159 0.9423; 0.6714 0.4994 0.1960; 0.8379 0.7527 0.1906; 0.6707 0.6654 0.4392; 0.8346 0.9170 0.4414; 0.6914 0.5125 0.6838; 0.8366 0.7535 0.6917; 0.6687 0.6663 0.9442; 0.8345 0.9169 0.9411"}}, "run_times": ["one phase's search with PET-MAD, and its r²SCAN+rVV10 relaxations in our DFT code, 2 runs (96 atoms): 117 to 220 s each on 8 vCPUs (AMD EPYC).", "r²SCAN+rVV10 relaxations and responses to fields and strains, for 1 phase, in our DFT code (96 atoms): 795 s on 16 vCPUs (AMD EPYC).", "the phases relaxed again in r²SCAN, in our DFT code, with steps from PET-MAD (96 atoms): 53 s on 8 vCPUs (AMD EPYC).", "r²SCAN relaxations and responses to fields and strains, for 1 phase, in our DFT code (96 atoms): 402 s on 16 vCPUs (AMD EPYC).", "the phases relaxed again in PBEsol, in our DFT code, with steps from PET-MAD (96 atoms): 56 s on 8 vCPUs (AMD EPYC).", "PBEsol relaxations and responses to fields and strains, for 1 phase, in our DFT code (96 atoms): 347 s on 16 vCPUs (AMD EPYC).", "the phases relaxed again in LDA, in our DFT code, with steps from PET-MAD (96 atoms): 64 s on 8 vCPUs (AMD EPYC).", "LDA relaxations and responses to fields and strains, for 1 phase, in our DFT code (96 atoms): 244 s on 16 vCPUs (AMD EPYC).", "HSE06 relaxations and responses to fields and strains, for 1 phase, in our DFT code (96 atoms): 103 s on one H200."]}